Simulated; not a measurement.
{"formula": "K2HgCl4·H2O", "space_group": "Pbam", "property": "surface energy and band edges", "of": {"face": "(0 0 1)", "terminations": ["K2Cl2, with 2 H at 1.78 Å beneath it as cut", "2 H, with 2 Cl at 0.40 Å beneath it as cut"]}, "method": {"name": "r²SCAN on a slab, with HSE06 for the band edges that are marked so", "program": "dft", "known_error": "In our tests on ten faces, ionisation energies were on average 0.4 eV off in HSE06 and 0.8 in r²SCAN, and up to 1.1 and 1.7 too low (MgO), and seven faces' affinities 0.3 and 0.4 eV off on average, and up to 0.9 and 1.2; the surface energy is untested."}, "notes": ["The cut breaks 8.3 K–Cl (3.17 Å) and 4.1 Hg–Cl (3.23 Å) bonds per nm², besides 4.1 H–Cl (2.27 Å) and 4.1 K–O (3.39 Å) contacts, for the two new faces together.", "The slab's two sides differ, so its energy and stress are their means, and any pair of numbers is in the order of the terminations.", "The slab is bare and stoichiometric. A learned potential (PET-OMat) chose its cut and starting positions, from which r²SCAN relaxed it, with its middle held. A reconstruction may have been missed.", "The values leave out spin–orbit coupling.", "The remaining notes are on the crystal's structure and ground state.", "The gap in r²SCAN is typically 20 to 30% too narrow, by our tests."], "values": {"mean_surface_energy_J_per_m2": 0.19, "ionisation_energy_eV": [5.88, 6.94], "electron_affinity_eV": [2.76, 3.81], "ionisation_energy_hse06_eV": [6.42, 7.44], "electron_affinity_hse06_eV": [2.46, 3.48], "mean_tensile_surface_stress_averaged_over_directions_N_per_m": 0.1, "outer_atoms_move_out_from_slab_middle_A": [{"K": -0.1, "Cl": -0.04}, {"H": 0.05}]}, "structure": {"cell": {"a": 8.25, "b": 11.718, "c": 8.847}, "sites": [["K", "4g", 0.0807, 0.3436, 0], ["K", "4h", 0.1028, 0.3068, 0.5], ["Hg", "4e", 0, 0, 0.2304], ["O", "4f", 0, 0.5, 0.2317], ["H", "8i", 0.0879, 0.5232, 0.2983], ["Cl", "4g", 0.2041, 0.0764, 0], ["Cl", "4h", 0.2494, 0.0602, 0.5], ["Cl", "8i", 0.1189, 0.8119, 0.2527]], "relaxed_in": "r²SCAN", "starting_structure": "a measured one from the Crystallography Open Database", "slab": {"atoms": 120, "thickness_A": 26.5, "surface_cell": {"a": 8.25, "b": 11.72, "gamma": 90.0}}}, "ground_state": {"method": "r²SCAN", "program": "dft", "energy_above_hull_meV_per_atom": 0, "magnetic_order": "none"}, "notes_on_the_results": {"notes": ["Another cut of this face gives 0.22 J/m², as the mean of its two sides."]}, "run_times": {"this_property": ["The learned potential PET-OMat, first guess at the structure, which DFT may not use (40 atoms): 8 s on 4 vCPUs (AMD EPYC).", "The learned potential PET-OMat, screening and relaxations of candidate slabs, 3 runs (at most 128 atoms): from 99 s (1 face) to 22 min (13 faces) on 16 vCPUs, summing to 27 min.", "r²SCAN relaxation in a fixed cell, 8 runs (4 k-points, cell with vacuum): from 23 s (40 atoms, 6 steps) to 3.2 min (80 atoms, 12 steps) on 16 vCPUs, summing to 11 min.", "r²SCAN single point, 14 runs: from 7 s (40 atoms, 3×3×3 k-mesh) to 49 s (120 atoms, 6 k-points, cell with vacuum) on 16 vCPUs, summing to 6.9 min.", "r²SCAN single point, 3 runs (40 atoms): from 39 s (18 k-points) to 48 s (16 k-points) on 4 vCPUs (Intel Xeon), summing to 2.2 min.", "r²SCAN single point with band energies, 4 runs (cell with vacuum): from 73 s to 1.9 min (both of those: 120 atoms, 6 k-points, bands at 14 k-points) on 16 vCPUs (AMD EPYC), summing to 6.2 min.", "r²SCAN single point with band energies (40 atoms, 8 k-points, bands at 1 k-point): 36 s on 4 vCPUs (Intel Xeon).", "HSE06 single point with band energies (40 atoms, 8 k-points, bands at 1 k-point): 21 s on 32 vCPUs (Intel Xeon).", "HSE06 single point, 4 runs (cell with vacuum): from 38 s (40 atoms, 4 k-points) to 1.7 min (80 atoms, 4 k-points) on 16 vCPUs (AMD EPYC), summing to 5.5 min.", "Together these used 15 vCPU-hours.", "These runs were for 4 cuts of its faces together."]}}